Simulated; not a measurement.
{"formula": "MgZr2C", "space_group": "P6_3/mmc", "property": "orbital make-up of the electronic states", "method": {"name": "r²SCAN, with Löwdin's projections of the states", "program": "our DFT code", "known_error": "In our tests on 61 crystals, our DFT code and VASP agreed within 0.05 eV on a centre and 1 point on a share nine times in ten, but another choice of orbitals often changes a share by 10 to 60% of itself, and typically moves a centre by 0.1 eV, or by 0.3 for an early metal's d and 0.7 for a metal's p."}, "notes": ["Our DFT code projects the states on free atoms' orbitals, made orthogonal by Löwdin's method, and our own script averages over energy, so counts and shares are approximate.", "A shell's centre is the mean energy of the middle 80% of its filled states, over all its element's atoms, and its marks are the means around their 10% and 90% points. Its count includes its share of the bonds, so a formally empty shell has one too.", "Energies are from the Fermi level, and states are counted down to −17 eV. A shell may have gaps between its marks, so its centre is a mean and needn't be a level. Weight in a distant band can pull a mark far out, and the centre too.", "Densities of states are of both spins, and are converged to about 5%, except beside narrow peaks and in dips. Those at the Fermi level are averaged over about 0.1 eV, so beside a steep edge they take in its tail.", "The rest of the states lies in shells that aren't named, such as most elements' outer s, or in no orbital, as between the atoms. Most metals' empty p shells aren't projected on, so their neighbours' counts and shares take in part of that weight."], "caution": "The crystal's structure or ground state is in some doubt; see the notes after the results.", "structure": {"cell": {"a": 3.331, "c": 15.937}, "sites": [["Mg", "2c", "1/3", "2/3", 0.25], ["Zr", "4f", "1/3", "2/3", 0.5782], ["C", "2a", 0, 0, 0]], "relaxed_in": "r²SCAN", "starting_structure": "a calculated one, made by putting other elements into a structure from the Materials Project or the Crystallography Open Database and relaxing it with the learned potential PET-OMat"}, "values": {"filled_shells": {"Zr 4d": {"electrons_per_atom": 3.0, "centre_eV": -2.08, "lower_mark_eV": null, "upper_mark_eV": -0.3}, "C 2p": {"electrons_per_atom": 3.3, "centre_eV": -3.23, "lower_mark_eV": -4.4, "upper_mark_eV": -2.2}}, "states_at_the_fermi_level_per_eV_per_atom": 0.72, "mean_states_per_eV_per_atom_in_ranges_from_the_fermi_level": {"−1.5 to 0 eV": 0.71, "−0.3 to 0 eV": 0.75, "0 to 0.3 eV": 0.55, "0 to 1.5 eV": 0.47}, "shares_at_the_fermi_level_percent": {"Zr 4d": 68, "C 2p": 5, "the rest": 27}, "states_at_the_fermi_level_per_eV_per_atom_of_its_element": {"Zr 4d": 0.98, "C 2p": 0.15}}, "ground_state": {"method": "r²SCAN", "program": "our DFT code", "energy_above_hull_meV_per_atom": 29, "magnetic_order": "ferromagnetic", "kind_of_order_is_decided_in_this_method": false}, "notes_on_the_results": {"notes": ["Part of Zr 4d lies far down, among the s bands, which pull its lower mark down to −6.3 eV, so that isn't given as a value.", "Within 1.5 eV of the Fermi level the density of states, per eV and atom and averaged over about 0.1 eV, is highest (0.93) at −0.35 eV. It stays above half of that from −1.38 to +0.18 eV. Within 1.5 eV of the Fermi level it is lowest (0.26) at the lower end of that range.", "The remaining notes are on the crystal's structure and ground state.", "The crystal lies 29 meV per atom above another structure of this formula, one from Alexandria in space group R-3m.", "The magnetic order is undecided, since a rougher run with opposed spins, which are slight within the atomic spheres, ended near or below parallel spins and wasn't followed up. DFT often gives a metal weak moments that the real one lacks, so this one's may not be real."]}, "run_times": {"this_property": ["Our DFT code, r²SCAN single point with density of states, 2 runs (8 atoms, 2,645-point k-mesh for the density of states, spin-polarised): 22 s (432 k-points) and 30 s (1,444 k-points) on 16 vCPUs (AMD EPYC)."]}}